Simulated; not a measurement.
{"material": "amorphous SiO₂/largely crystalline HfO₂ with an oxide layer of 75% Be and 25% Ce", "family": "dipole layers between amorphous silica and largely crystalline hafnia", "design": {"dopant": "Be", "codopant": "Ce", "share": 25}, "added_cations_1e14_per_cm2": {"Be": 5.44, "Ce": 1.81}, "method": "Learned potentials made this structure. NEP89 quenched the two films, and PET-MAD relaxed them, and then, with every mass set to 25 u, melted the middle of the stack at 5000 K, held it at 3200 K for 4.5 ps, cooled it to 1400 K in 9 ps and then to 100 K, and relaxed it. r²SCAN at 500 eV (PAW, Γ point, dipole correction) then relaxed it for up to 12 steps, towards 0.12 eV/Å. Atoms tagged 0 stayed where the potentials put them, and those tagged 2 moved as one body. The undoped stacks' and crystalline oxides' values were calculated beforehand in the DFT code, with the same PAW files. A threshold shift is the vacuum step of a blank, which is the same stack with a layer of HfO₂, less this stack's.", "check_against_measurements": "This method missed its check: for six elements, differences between mean shifts were 0.32 V off, where 0.25 was allowed and predicting no change gives 0.44. That supports a large change's direction, and not its size. The other quantities are unchecked. No measured shift was compared for Be. No measured shift was compared for Ce.", "limits": "There is no silicon channel, gate metal or fixed charge, and the layer was put at the interface by hand. The potentials have no explicit long-range electrostatics. PET-MAD's energies favour large dipoles more than r²SCAN's do, so it probably exaggerates differences between layers. The slab's free faces can set its gap. The melt's height is fixed by an assumed volume for each oxide, which the added thickness mostly repeats.", "note": "This is one small glass. Its step scatters from glass to glass by 0.6 to 1.2 V, depending on the layer, so only the mean of many is a prediction. A state's shares are as the DFT code divides it among the atoms, and another division would give other shares.", "zero_of_the_shifts": "The blank only adds HfO₂ to HfO₂, which should shift nothing, yet its vacuum step lies 0.26 ± 0.05 V from that of the stack with no layer, for an unknown cause. So the zero of these shifts is unsure by about that much, and those from the blank were mostly more negative than the measured ones. This layer's mean shift is negative from the blank and positive from the stack with no layer, so the calculation doesn't show which way it moves a threshold.", "threshold_shift_of_all_cells_V": {"mean": -0.1, "standard_error": 0.067, "cells": 124, "mean_from_the_stack_with_no_layer": 0.153}, "r2SCAN": {"vacuum_step_hafnia_less_silica_eV": -2.836, "slab_gap_eV": 1.047, "highest_filled_state_shares": {"O": 0.96, "Si": 0.03, "Hf": 0.0, "Be": 0.01, "Ce": 0.0}, "lowest_empty_state_shares": {"O": 0.04, "Si": 0.0, "Hf": 0.0, "Be": 0.0, "Ce": 0.95}, "threshold_shift_V": 0.892, "largest_force_left_eV_per_angstrom": 0.051, "dopants": {"Be": {"effective_coordination_number": 3.15, "oxygen_bond_angstrom": 1.562, "share_of_its_oxygens_on_Si": 0.53, "share_of_its_oxygens_on_Hf": 0.41}, "Ce": {"effective_coordination_number": 6.47, "oxygen_bond_angstrom": 2.321, "share_of_its_oxygens_on_Si": 0.21, "share_of_its_oxygens_on_Hf": 0.86}}, "Si_O_Si_bridges": 40, "oxygens_on_one_Si": 16, "O_O_bonds": 0}, "structure_from_the_learned_potentials": {"cell_angstrom": [10.5, 10.5, 28.0], "elements": "O O O O O Si Si O Si Si Si Si O O O O O O Si O O O Si O Si Si O Si Si O O O O O O Si O O O O Si O O O O Si Si Si O O O Si Si Si O O O O O O O Si O O O Si O O Si Si O O Hf Hf O Hf Hf O Hf O O O O O Hf O O O O Hf O O Hf Hf Hf Hf Hf O Hf O O Hf Hf O O O O O O O O Hf O O Hf O Hf O O O O O Hf O O Hf O O O O O Hf O O O O Hf O Hf O O O Hf O O O O Be Be O O Ce O Ce Be Be Be O Be O O O", "tags": "111000101010110100111100010011000101110011101011010100111101110001110000212121122211121111122121111122212111222222222221211111122122211121121222111111111111111111", "positions_angstrom": [[7.04, 0.666, 9.377], [1.382, 7.678, 9.797], [1.438, 5.844, 13.582], [3.056, 2.138, 5.284], [9.836, 2.84, 7.576], [6.588, 8.017, 8.533], [0.006, 5.838, 12.779], [6.633, 6.939, 7.329], [2.826, 8.241, 9.349], [5.746, 5.693, 6.841], [6.531, 1.64, 10.566], [9.728, 3.36, 6.022], [9.119, 10.291, 10.598], [9.245, 9.81, 13.401], [7.892, 8.933, 8.378], [2.006, 0.023, 11.044], [4.562, 0.267, 6.451], [6.863, 2.815, 7.516], [6.617, 7.159, 11.553], [9.045, 4.621, 15.49], [5.472, 0.908, 11.554], [6.338, 7.429, 9.998], [1.737, 2.535, 6.117], [1.404, 1.349, 7.193], [3.181, 6.99, 6.696], [1.179, 6.048, 9.987], [0.522, 5.616, 8.526], [4.098, 9.515, 7.318], [8.777, 8.292, 13.252], [1.829, 8.374, 12.686], [2.936, 9.624, 8.469], [5.341, 8.984, 8.207], [10.031, 4.957, 6.147], [0.551, 1.707, 12.315], [1.696, 6.51, 6.295], [1.554, 1.578, 10.994], [3.624, 8.54, 10.734], [6.081, 10.291, 13.909], [3.284, 7.019, 8.331], [5.412, 4.876, 8.202], [2.766, 9.36, 11.875], [0.597, 1.758, 9.673], [7.778, 2.063, 11.502], [1.871, 3.975, 6.886], [4.472, 4.053, 12.383], [6.883, 3.196, 5.922], [8.64, 3.816, 14.113], [3.976, 3.41, 13.803], [3.531, 8.483, 6.195], [4.365, 4.571, 14.885], [0.426, 2.668, 5.161], [6.02, 8.664, 13.974], [5.512, 3.273, 8.316], [0.095, 1.511, 8.149], [2.736, 2.617, 11.11], [6.62, 5.627, 11.85], [2.84, 7.311, 14.998], [3.55, 9.168, 16.999], [6.562, 4.777, 5.792], [3.728, 10.107, 12.971], [0.061, 5.986, 11.181], [8.401, 10.282, 9.14], [9.449, 0.382, 8.051], [4.343, 6.039, 6.116], [8.344, 2.953, 5.314], [4.947, 0.64, 13.037], [5.69, 2.843, 9.859], [5.577, 7.911, 12.643], [0.892, 5.282, 6.987], [4.426, 1.811, 6.074], [4.299, 2.592, 7.498], [5.72, 2.302, 5.226], [7.323, 1.748, 22.408], [0.345, 2.75, 18.534], [2.07, 0.605, 22.828], [0.346, 7.918, 18.722], [3.822, 1.755, 22.408], [7.999, 7.976, 11.881], [9.055, 0.099, 17.58], [2.067, 5.858, 22.836], [0.32, 3.008, 20.829], [9.07, 8.298, 22.777], [5.544, 9.354, 19.016], [8.991, 9.394, 19.2], [3.767, 2.696, 18.689], [5.575, 0.604, 22.831], [4.021, 6.699, 17.064], [2.365, 3.26, 14.17], [1.887, 4.167, 19.155], [7.308, 2.679, 18.709], [5.551, 1.638, 18.821], [0.318, 5.534, 21.021], [3.818, 7.008, 22.406], [1.97, 0.091, 17.247], [9.071, 9.666, 21.299], [5.501, 5.323, 17.618], [7.276, 7.981, 18.747], [5.603, 6.804, 19.022], [8.905, 5.373, 17.292], [9.001, 6.915, 18.754], [9.068, 5.856, 22.839], [0.319, 1.751, 22.409], [5.571, 9.669, 21.303], [7.185, 6.653, 16.913], [5.57, 5.86, 22.835], [1.972, 1.575, 18.776], [2.117, 6.845, 19.097], [7.182, 4.141, 17.344], [7.322, 0.283, 21.011], [5.569, 3.047, 22.783], [9.071, 3.043, 22.791], [2.069, 9.672, 21.299], [2.067, 8.3, 22.772], [0.319, 8.26, 20.819], [7.321, 7.005, 22.408], [0.319, 0.286, 21.013], [9.07, 4.415, 21.316], [7.329, 3.006, 20.83], [5.566, 8.301, 22.778], [7.56, 8.142, 14.434], [3.821, 8.26, 20.82], [9.104, 1.598, 18.987], [0.808, 2.184, 14.981], [5.546, 4.111, 19.253], [4.65, 1.93, 13.968], [9.24, 0.923, 12.228], [0.492, 6.031, 17.49], [7.325, 8.255, 20.821], [3.819, 5.533, 21.023], [0.052, 1.324, 16.958], [3.823, 0.286, 21.015], [5.57, 4.421, 21.313], [2.072, 3.046, 22.783], [7.427, 1.278, 17.101], [9.321, 2.273, 14.236], [7.498, 9.142, 17.012], [0.318, 7.007, 22.405], [9.233, 4.142, 18.916], [3.778, 7.992, 18.733], [9.069, 0.6, 22.829], [1.775, 0.559, 15.306], [7.322, 5.532, 21.022], [2.067, 4.419, 21.312], [3.822, 3.008, 20.826], [7.099, 3.835, 13.702], [2.093, 9.358, 19.128], [1.042, 3.511, 16.552], [6.138, 4.48, 12.659], [3.9, 7.895, 15.954], [9.806, 7.117, 13.546], [3.858, 4.133, 17.348], [5.514, 0.174, 17.081], [3.745, 1.299, 17.087], [2.473, 5.218, 15.686], [2.058, 7.313, 13.684], [7.059, 7.944, 15.998], [3.202, 4.064, 11.182], [5.423, 8.28, 15.442], [1.534, 5.54, 18.57], [2.457, 5.211, 10.494], [0.245, 9.262, 17.244], [9.652, 4.501, 13.027]]}, "structure_after_r2SCAN": {"cell_angstrom": [10.5, 10.5, 28.0], "elements": "O O O O O Si Si O Si Si Si Si O O O O O O Si O O O Si O Si Si O Si Si O O O O O O Si O O O O Si O O O O Si Si Si O O O Si Si Si O O O O O O O Si O O O Si O O Si Si O O Hf Hf O Hf Hf O Hf O O O O O Hf O O O O Hf O O Hf Hf Hf Hf Hf O Hf O O Hf Hf O O O O O O O O Hf O O Hf O Hf O O O O O Hf O O Hf O O O O O Hf O O O O Hf O Hf O O O Hf O O O O Be Be O O Ce O Ce Be Be Be O Be O O O", "tags": "111000101010110100111100010011000101110011101011010100111101110001110000212121122211121111122121111122212111222222222221211111122122211121121222111111111111111111", "positions_angstrom": [[6.993, 0.628, 9.36], [1.292, 7.702, 9.743], [1.054, 5.596, 13.373], [3.056, 2.138, 5.284], [9.836, 2.84, 7.576], [6.588, 8.017, 8.533], [-0.382, 5.678, 12.592], [6.633, 6.939, 7.329], [2.759, 8.23, 9.31], [5.746, 5.693, 6.841], [6.39, 1.542, 10.546], [9.728, 3.36, 6.022], [9.078, 10.222, 10.576], [8.978, 9.65, 13.434], [7.892, 8.933, 8.378], [1.852, -0.01, 11.053], [4.562, 0.267, 6.451], [6.863, 2.815, 7.516], [6.418, 7.05, 11.456], [8.726, 4.48, 15.219], [5.253, 0.805, 11.464], [6.215, 7.321, 9.911], [1.737, 2.535, 6.117], [1.404, 1.349, 7.193], [3.181, 6.99, 6.696], [1.053, 6.088, 9.987], [0.522, 5.616, 8.526], [4.098, 9.515, 7.318], [8.489, 8.146, 13.209], [1.574, 8.257, 12.561], [2.936, 9.624, 8.469], [5.341, 8.984, 8.207], [10.031, 4.957, 6.147], [0.392, 1.606, 12.384], [1.696, 6.51, 6.295], [1.409, 1.542, 11.036], [3.493, 8.512, 10.729], [5.859, 10.139, 13.813], [3.284, 7.019, 8.331], [5.412, 4.876, 8.202], [2.559, 9.265, 11.838], [0.503, 1.764, 9.703], [7.591, 1.873, 11.573], [1.871, 3.975, 6.886], [4.237, 4.073, 12.465], [6.883, 3.196, 5.922], [8.304, 3.64, 13.882], [3.853, 3.325, 13.874], [3.531, 8.483, 6.195], [4.275, 4.386, 15.041], [0.426, 2.668, 5.161], [5.693, 8.518, 13.802], [5.512, 3.273, 8.316], [0.095, 1.511, 8.149], [2.543, 2.619, 11.214], [6.458, 5.528, 11.793], [2.417, 7.038, 14.759], [3.057, 8.841, 16.733], [6.562, 4.777, 5.792], [3.525, 9.982, 12.964], [-0.205, 6.005, 11.038], [8.38, 10.284, 9.109], [9.449, 0.382, 8.051], [4.343, 6.039, 6.116], [8.344, 2.953, 5.314], [4.745, 0.532, 12.954], [5.643, 2.813, 9.864], [5.301, 7.778, 12.463], [0.892, 5.282, 6.987], [4.426, 1.811, 6.074], [4.299, 2.592, 7.498], [5.72, 2.302, 5.226], [6.777, 1.335, 22.104], [-0.178, 2.379, 18.249], [1.524, 0.191, 22.524], [-0.185, 7.571, 18.416], [3.276, 1.342, 22.104], [7.759, 7.931, 11.8], [8.557, -0.246, 17.29], [1.521, 5.445, 22.532], [-0.227, 2.595, 20.525], [8.524, 7.885, 22.473], [5.008, 8.971, 18.739], [8.509, 9.022, 18.9], [3.251, 2.328, 18.408], [5.028, 0.191, 22.527], [3.521, 6.389, 16.76], [2.218, 3.142, 14.165], [1.294, 3.802, 18.898], [6.795, 2.325, 18.392], [5.045, 1.245, 18.527], [-0.229, 5.12, 20.717], [3.271, 6.595, 22.101], [1.45, -0.249, 16.97], [8.524, 9.252, 20.995], [4.947, 4.896, 17.154], [6.715, 7.581, 18.464], [5.072, 6.393, 18.671], [8.359, 5.043, 17.04], [8.465, 6.554, 18.484], [8.521, 5.443, 22.534], [-0.227, 1.338, 22.104], [5.025, 9.256, 20.999], [6.675, 6.309, 16.605], [5.023, 5.447, 22.531], [1.45, 1.208, 18.512], [1.607, 6.47, 18.808], [6.695, 3.77, 16.992], [6.776, -0.13, 20.706], [5.023, 2.633, 22.479], [8.524, 2.63, 22.487], [1.523, 9.259, 20.995], [1.52, 7.886, 22.467], [-0.227, 7.846, 20.514], [6.774, 6.592, 22.104], [-0.227, -0.127, 20.709], [8.523, 4.002, 21.012], [6.783, 2.593, 20.525], [5.02, 7.887, 22.473], [7.203, 7.935, 14.299], [3.274, 7.847, 20.515], [8.584, 1.219, 18.7], [0.542, 1.95, 14.67], [5.031, 3.707, 18.888], [4.468, 1.811, 13.903], [9.06, 0.753, 12.236], [-0.032, 5.694, 17.239], [6.778, 7.842, 20.517], [3.273, 5.119, 20.718], [-0.415, 0.965, 16.682], [3.277, -0.127, 20.711], [5.024, 4.007, 21.009], [1.525, 2.632, 22.479], [6.917, 0.928, 16.814], [9.001, 2.119, 14.06], [6.978, 8.809, 16.794], [-0.228, 6.594, 22.101], [8.675, 3.754, 18.639], [3.27, 7.601, 18.441], [8.522, 0.186, 22.525], [1.372, 0.28, 15.032], [6.776, 5.119, 20.718], [1.521, 4.005, 21.008], [3.275, 2.595, 20.522], [6.744, 3.655, 13.576], [1.542, 8.983, 18.825], [0.563, 3.218, 16.291], [5.862, 4.411, 12.565], [3.472, 7.618, 15.696], [9.48, 6.928, 13.467], [3.185, 3.847, 17.17], [5.01, -0.182, 16.818], [3.24, 0.968, 16.823], [1.912, 5.014, 15.537], [1.692, 7.073, 13.439], [6.594, 7.631, 15.776], [2.976, 4.08, 11.281], [4.993, 8.06, 15.202], [0.971, 5.18, 18.344], [2.29, 5.268, 10.614], [-0.266, 8.895, 16.916], [9.245, 4.337, 12.731]]}, "run_times": ["melt and quench of 2 cells with the learned potential PET-MAD, 64 runs (162 atoms): 1,854 to 4,591 s each on 4 vCPUs (AMD EPYC, Intel Xeon).", "r²SCAN relaxation, 128 runs (162 atoms): 320 to 6,192 s each on 16 vCPUs (AMD EPYC, Intel Xeon).", "HSE06 single point, 4 runs (162 atoms): 455 to 1,738 s each on 16 vCPUs (AMD EPYC, Intel Xeon)."]}